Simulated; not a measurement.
{"formula": "Tb2MgGe2", "space_group": "P4/mbm", "property": "surface energy and work function", "of": {"face": "(0 0 1)", "terminations": ["2 Tb, with MgGe2 at 2.12 Å beneath it as cut", "MgGe2, with 2 Tb at 2.12 Å beneath it as cut"]}, "method": {"name": "r²SCAN on a slab", "program": "our DFT code", "known_error": "In our r²SCAN tests, work functions were 0.2 eV too low on average and up to 0.7 (37 faces of 16 crystals), and five elements' mean surface energies within 21% of measurement; compounds' are untested."}, "notes": ["The surface stress is rough: in our test on one face of a metal, it went from 0.8 to 1.9 N/m with the mesh and the thickness.", "The cut breaks 22.7 Tb–Ge (2.95 to 3.07 Å) and 15.1 Tb–Mg (3.42 Å) bonds per nm², for the two new faces together.", "The slab's two sides differ, so its energy and stress are their means, and any pair of numbers is in the order of the terminations.", "The slab is bare and stoichiometric. A learned potential (PET-OMat) chose its cut and starting positions, from which r²SCAN relaxed it, with its middle held. A reconstruction may have been missed, and no other thickness was tried.", "The remaining notes are on the crystal's structure and ground state.", "Tb is calculated as trivalent, with its 4f electrons held in the core, so their moment and levels are left out. Its PAW file is pslibrary's, regenerated with an added f projector that was set by agreement with VASP."], "values": {"mean_surface_energy_J_per_m2": 1.75, "work_function_eV": [3.5, 4.27], "mean_tensile_surface_stress_averaged_over_directions_N_per_m": 0.3, "outer_atoms_move_out_from_slab_middle_A": [{"Tb": -0.09}, {"Mg": -0.11, "Ge": -0.08}]}, "structure": {"cell": {"a": 7.272, "c": 4.245}, "sites": [["Tb", "4g", 0.178, 0.678, 0], ["Mg", "2b", 0, 0, 0.5], ["Ge", "4h", 0.3778, 0.8778, 0.5]], "relaxed_in": "r²SCAN", "starting_structure": "a calculated one from the Materials Project", "slab": {"atoms": 30, "thickness_A": 12.7, "surface_cell": {"a": 7.27, "b": 7.27, "gamma": 90.0}}}, "ground_state": {"method": "r²SCAN", "program": "our DFT code", "energy_above_hull_meV_per_atom": 0, "magnetic_order_without_4f_moments": "none"}, "run_times": {"this_property": ["The learned potential PET-OMat, first guess at the structure, which DFT may not use (10 atoms): 10 s on 4 vCPUs (AMD EPYC).", "The learned potential PET-OMat, screening and relaxations of candidate slabs, 4 runs (at most 112 atoms): from 32 s (1 face) to 2.0 min (12 faces) on 16 vCPUs (AMD EPYC), summing to 3.9 min.", "Our DFT code, r²SCAN relaxation in a fixed cell, 2 runs (cell with vacuum): 2.5 min (20 atoms, 45 k-points, 5 steps) and 3.6 min (30 atoms, 36 k-points, 4 steps) on 4 vCPUs (Intel Xeon 6975P-C).", "Our DFT code, r²SCAN relaxation in a fixed cell (40 atoms, 27 k-points, cell with vacuum, 5 steps): 5 s on one H100 GPU.", "Our DFT code, r²SCAN single point, 3 runs: from 9 s (10 atoms, 936 k-points) to 1.7 min (30 atoms, 78 k-points, cell with vacuum) on 16 vCPUs (AMD EPYC), summing to 2.6 min.", "Our DFT code, r²SCAN single point (40 atoms, 52 k-points, cell with vacuum): 5 s on one H100 GPU.", "Our DFT code, r²SCAN single point, 2 runs: 47 s (10 atoms, 1,014 k-points) and 2.1 min (20 atoms, 468 k-points) on 4 vCPUs.", "Our DFT code, r²SCAN relaxation in a fixed cell, 2 runs (30 atoms, cell with vacuum): 34 s (25 k-points, 6 steps) and 61 s (36 k-points, 5 steps) on 16 vCPUs (AMD EPYC).", "Our DFT code, r²SCAN single point, 3 runs: from 13 s (10 atoms, 1,024 k-points) to 45 s (30 atoms, 64 k-points, cell with vacuum) on 16 vCPUs (AMD EPYC), summing to 1.7 min.", "Together these used 3.2 vCPU-hours and 9 s of an H100.", "These runs were for 5 cuts of its faces together."]}}